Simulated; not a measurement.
{"material": "Sb₂Te₂Se on InSe", "family": "stacked monolayers of unlike semiconductors", "design": {"first": "InSe", "second": "Sb2Te2Se"}, "what": "The band offsets of one monolayer on another. The barrier for an electron is the second sheet's conduction edge less the first's, and for a hole the first's valence edge less the second's. Where a sheet's two faces are of different elements, the one named last faces the other sheet. A polar sheet's free structure may be given either way up. No sheet's stability was tested. Structures are Cartesian, in Å.", "method": "Each free sheet is relaxed in r²SCAN+rVV10 within its structure type, after a rough relaxation in PBEsol. Its band edges against the vacuum are HSE06's, with r²SCAN's shift by spin–orbit coupling. A slightly strained common cell, relaxed in r²SCAN+rVV10, adds the dipole that joining makes. It stands for a twisted or incommensurate stack, on which the spacing and binding depend. The sheets' mixing of states and screening of each other are left out, as are excitons, and an alloy is one ordered cell. All is in VASP, without spin polarisation.", "check_against_measurements": {"summary": "No barrier for electrons was scored against a measurement in this family. Five between dichalcogenides of Mo, W or Pt were missed by 0.07 eV on average (Baranowski 2017, Li 2021, Catanzaro 2023, Zhao 2024, Zhang 2025). The one that was found for another sheet, from MoS₂ into BN, is converted from two measurements for holes that disagree (Xing 2020, Huberich 2026), and the calculation is 1.3 eV under their mean. The barrier for holes failed its check, mostly through doubtful measurements that it missed by up to 2.8 eV, as from WSe₂ into SnS₂ (Zribi 2019). It was 0.4 to 0.5 eV too small into BN from three dichalcogenides (Ulstrup 2019, Sushko 2020, Magorrian 2022), and 0.4 too large from MoSe₂ into PbI₂ (Xiao 2020). From WS₂ into GaS it is 0.97 eV, against 0.58 for stoichiometric GaS and 0.92 for a sulphur-poor film (Lu 2021). The least change below is a guess from those misses. No binding energy was checked.", "properties": {"barrier for electrons": {"bar": "unchecked", "least_change_taken_as_resolved": "0.6 eV"}}, "failed": {"barrier for holes": "an error in a change of 1.12 eV, against a bar of 0.35 and 1.07 for predicting no change, mostly through three doubtful measurements among nine"}}, "caution": "Some of these results are doubtful; see the notes after them.", "first": {"name": "InSe", "formula": "InSe", "structure_type": "like GaSe, with pairs of bonded cations", "edges_against_the_facing_vacuum_eV": {"r2SCAN": {"valence": -6.247, "conduction": -4.191}, "HSE06": {"valence": -6.51, "conduction": -4.098}, "HSE06_with_spin_orbit_shift": {"valence": -6.481, "conduction": -4.092}}, "edges_in_this_cell's_zone": ["0.26 Å⁻¹ from Γ", "Γ"], "gap_eV": 2.388, "least_direct_gap_eV": 2.426, "vacuum_rise_from_far_to_facing_side_eV": 0.0, "before_relaxing": {"symbols": ["Se", "In", "In", "Se"], "cell": [[4.0348, 0.0, 0.0], [-2.0174, 3.494239, 0.0], [0.0, 0.0, 19.238218]], "positions": [[0.0, 2.329493, 7.0], [0.0, 0.0, 8.199109], [0.0, 0.0, 11.039109], [0.0, 2.329493, 12.238218]]}, "relaxed": {"symbols": ["Se", "In", "In", "Se"], "cell": [[4.011502, 0.0, 0.0], [-2.005751, 3.474063, 0.0], [0.0, 0.0, 19.338105]], "positions": [[-0.0, 2.316042, 7.0], [-0.0, 0.0, 8.276036], [-0.0, 0.0, 11.062069], [-0.0, 2.316042, 12.338105]]}}, "second": {"name": "Sb2Te2Se", "formula": "Sb2Te2Se", "structure_type": "five planes, like Bi₂Te₃", "edges_against_the_facing_vacuum_eV": {"r2SCAN": {"valence": -5.104, "conduction": -4.239}, "HSE06": {"valence": -5.261, "conduction": -4.224}, "HSE06_with_spin_orbit_shift": {"valence": -5.204, "conduction": -4.442}}, "edges_in_this_cell's_zone": ["0.13 Å⁻¹ from Γ", "Γ"], "gap_eV": 0.762, "least_direct_gap_eV": 0.949, "vacuum_rise_from_far_to_facing_side_eV": 0.0, "before_relaxing": {"symbols": ["Te", "Sb", "Se", "Sb", "Te"], "cell": [[4.245, 0.0, 0.0], [-2.1225, 3.676278, 0.0], [0.0, 0.0, 18.845763]], "positions": [[0.0, 0.0, 7.0], [0.0, 2.450852, 8.415], [2.1225, 1.225426, 9.422881], [0.0, 0.0, 10.430763], [0.0, 2.450852, 11.845763]]}, "relaxed": {"symbols": ["Te", "Sb", "Se", "Sb", "Te"], "cell": [[4.186684, 0.0, 0.0], [-2.093342, 3.625775, 0.0], [0.0, 0.0, 21.052656]], "positions": [[0.0, 0.0, 7.0], [0.0, 2.417183, 8.733736], [2.093342, 1.208592, 10.526328], [-0.0, 0.0, 12.31892], [0.0, 2.417183, 14.052656]]}}, "alignment": "type I, with both carriers lowest in Sb₂Te₂Se", "barriers_from_first_into_second_eV": {"electron": -0.411, "hole": -1.215}, "stack": {"principal_strains": [[0.0014, 0.0014], [-0.0014, -0.0014]], "spacing_A": 3.563, "rigid_binding_meV_per_A2": 13.28, "rise_of_second_sheet_by_the_dipole_eV": -0.061, "before_relaxing": {"symbols": ["Se", "In", "In", "Se", "Se", "In", "In", "Se", "Se", "In", "In", "Se", "Se", "In", "In", "Se", "Se", "In", "In", "Se", "Se", "In", "In", "Se", "Se", "In", "In", "Se", "Se", "In", "In", "Se", "Se", "In", "In", "Se", "Se", "In", "In", "Se", "Se", "In", "In", "Se", "Se", "In", "In", "Se", "Se", "In", "In", "Se", "Te", "Sb", "Se", "Sb", "Te", "Te", "Sb", "Se", "Sb", "Te", "Te", "Sb", "Se", "Sb", "Te", "Te", "Sb", "Se", "Sb", "Te", "Te", "Sb", "Se", "Sb", "Te", "Te", "Sb", "Se", "Sb", "Te", "Te", "Sb", "Se", "Sb", "Te", "Te", "Sb", "Se", "Sb", "Te", "Te", "Sb", "Se", "Sb", "Te", "Te", "Sb", "Se", "Sb", "Te", "Te", "Sb", "Se", "Sb", "Te", "Te", "Sb", "Se", "Sb", "Te"], "cell": [[14.483401, 0.0, 0.0], [7.241701, 12.542994, 0.0], [0.0, 0.0, 29.819761]], "positions": [[12.81224, 9.970072, 7.0], [11.141078, 11.578148, 8.276036], [11.141078, 11.578148, 11.062069], [12.81224, 9.970072, 12.338105], [16.711617, 9.005226, 7.0], [15.040455, 10.613302, 8.276036], [15.040455, 10.613302, 11.062069], [16.711617, 9.005226, 12.338105], [6.127593, 8.040381, 7.0], [18.939832, 9.648457, 8.276036], [18.939832, 9.648457, 11.062069], [6.127593, 8.040381, 12.338105], [10.02697, 7.075535, 7.0], [8.355808, 8.683611, 8.276036], [8.355808, 8.683611, 11.062069], [10.02697, 7.075535, 12.338105], [13.926347, 6.110689, 7.0], [12.255186, 7.718765, 8.276036], [12.255186, 7.718765, 11.062069], [13.926347, 6.110689, 12.338105], [3.342323, 5.145844, 7.0], [16.154563, 6.75392, 8.276036], [16.154563, 6.75392, 11.062069], [3.342323, 5.145844, 12.338105], [7.241701, 4.180998, 7.0], [5.570539, 5.789074, 8.276036], [5.570539, 5.789074, 11.062069], [7.241701, 4.180998, 12.338105], [11.141078, 3.216152, 7.0], [9.469916, 4.824228, 8.276036], [9.469916, 4.824228, 11.062069], [11.141078, 3.216152, 12.338105], [15.040455, 2.251307, 7.0], [13.369294, 3.859383, 8.276036], [13.369294, 3.859383, 11.062069], [15.040455, 2.251307, 12.338105], [4.456431, 1.286461, 7.0], [2.785269, 2.894537, 8.276036], [2.785269, 2.894537, 11.062069], [4.456431, 1.286461, 12.338105], [8.355809, 0.321615, 7.0], [6.684647, 1.929691, 8.276036], [6.684647, 1.929691, 11.062069], [8.355809, 0.321615, 12.338105], [19.496886, 11.899763, 7.0], [10.584024, 0.964846, 8.276036], [10.584024, 0.964846, 11.062069], [19.496886, 11.899763, 12.338105], [8.912862, 10.934918, 7.0], [0.0, 0.0, 8.276036], [0.0, 0.0, 11.062069], [8.912862, 10.934918, 12.338105], [18.414252, 10.622495, 22.819761], [17.207302, 8.531996, 21.086025], [16.000351, 10.622495, 19.293433], [18.414252, 10.622495, 17.500841], [17.207302, 8.531996, 15.767105], [14.793401, 8.531996, 22.819761], [13.586451, 6.441497, 21.086025], [12.379501, 8.531996, 19.293433], [14.793401, 8.531996, 17.500841], [13.586451, 6.441497, 15.767105], [14.793401, 4.350998, 22.819761], [13.586451, 2.260499, 21.086025], [12.379501, 4.350998, 19.293433], [14.793401, 4.350998, 17.500841], [13.586451, 2.260499, 15.767105], [11.172551, 10.622495, 22.819761], [9.965601, 8.531996, 21.086025], [8.758651, 10.622495, 19.293433], [11.172551, 10.622495, 17.500841], [9.965601, 8.531996, 15.767105], [11.172551, 6.441497, 22.819761], [9.965601, 4.350998, 21.086025], [8.758651, 6.441497, 19.293433], [11.172551, 6.441497, 17.500841], [9.965601, 4.350998, 15.767105], [11.172551, 2.260499, 22.819761], [9.965601, 0.17, 21.086025], [8.758651, 2.260499, 19.293433], [11.172551, 2.260499, 17.500841], [9.965601, 0.17, 15.767105], [7.551701, 8.531996, 22.819761], [6.344751, 6.441497, 21.086025], [5.1378, 8.531996, 19.293433], [7.551701, 8.531996, 17.500841], [6.344751, 6.441497, 15.767105], [7.551701, 4.350998, 22.819761], [6.344751, 2.260499, 21.086025], [5.1378, 4.350998, 19.293433], [7.551701, 4.350998, 17.500841], [6.344751, 2.260499, 15.767105], [7.551701, 0.17, 22.819761], [13.586451, 10.622495, 21.086025], [5.1378, 0.17, 19.293433], [7.551701, 0.17, 17.500841], [13.586451, 10.622495, 15.767105], [3.93085, 6.441497, 22.819761], [2.7239, 4.350998, 21.086025], [16.000351, 6.441497, 19.293433], [3.93085, 6.441497, 17.500841], [2.7239, 4.350998, 15.767105], [3.93085, 2.260499, 22.819761], [2.7239, 0.17, 21.086025], [1.51695, 2.260499, 19.293433], [3.93085, 2.260499, 17.500841], [2.7239, 0.17, 15.767105], [0.31, 0.17, 22.819761], [6.344751, 10.622495, 21.086025], [12.379501, 0.17, 19.293433], [0.31, 0.17, 17.500841], [6.344751, 10.622495, 15.767105]]}, "relaxed": {"symbols": ["Se", "In", "In", "Se", "Se", "In", "In", "Se", "Se", "In", "In", "Se", "Se", "In", "In", "Se", "Se", "In", "In", "Se", "Se", "In", "In", "Se", "Se", "In", "In", "Se", "Se", "In", "In", "Se", "Se", "In", "In", "Se", "Se", "In", "In", "Se", "Se", "In", "In", "Se", "Se", "In", "In", "Se", "Se", "In", "In", "Se", "Te", "Sb", "Se", "Sb", "Te", "Te", "Sb", "Se", "Sb", "Te", "Te", "Sb", "Se", "Sb", "Te", "Te", "Sb", "Se", "Sb", "Te", "Te", "Sb", "Se", "Sb", "Te", "Te", "Sb", "Se", "Sb", "Te", "Te", "Sb", "Se", "Sb", "Te", "Te", "Sb", "Se", "Sb", "Te", "Te", "Sb", "Se", "Sb", "Te", "Te", "Sb", "Se", "Sb", "Te", "Te", "Sb", "Se", "Sb", "Te", "Te", "Sb", "Se", "Sb", "Te"], "cell": [[14.483401, 0.0, 0.0], [7.241701, 12.542994, 0.0], [0.0, 0.0, 29.968926]], "positions": [[12.811228, 9.969767, 7.00183], [11.142021, 11.577939, 8.275833], [11.135588, 11.579912, 11.067509], [12.804266, 9.960608, 12.330553], [16.711158, 9.006347, 7.001967], [15.039596, 10.616655, 8.273555], [15.034812, 10.622432, 11.058675], [16.702054, 9.012067, 12.32014], [6.127023, 8.040801, 7.001572], [18.938093, 9.649161, 8.275335], [18.943117, 9.653721, 11.064332], [6.124875, 8.047259, 12.349285], [10.0229, 7.077086, 7.000383], [8.353269, 8.681992, 8.27688], [8.355775, 8.683978, 11.069488], [10.028679, 7.064879, 12.346805], [13.926268, 6.110233, 7.001831], [12.252103, 7.717282, 8.273103], [12.247525, 7.714577, 11.057586], [13.932908, 6.106057, 12.314183], [3.343002, 5.142123, 7.000316], [16.156638, 6.752528, 8.272104], [16.161499, 6.753472, 11.053334], [3.349708, 5.156819, 12.333532], [7.241819, 4.180862, 7.002694], [5.570251, 5.78967, 8.275207], [5.576035, 5.792125, 11.065644], [7.243495, 4.182726, 12.353905], [11.140888, 3.21631, 7.000967], [9.470885, 4.824231, 8.275769], [9.47074, 4.821715, 11.067947], [11.146485, 3.211637, 12.349083], [15.041923, 2.251776, 7.002911], [13.369916, 3.859614, 8.274768], [13.370409, 3.85053, 11.060989], [15.051618, 2.252372, 12.345538], [4.457717, 1.285948, 7.001337], [2.788688, 2.893183, 8.276169], [2.789205, 2.892437, 11.065232], [4.457564, 1.287159, 12.354063], [8.358912, 0.323753, 7.0], [6.685282, 1.928753, 8.276247], [6.683453, 1.930199, 11.069395], [8.346678, 0.321632, 12.349981], [19.495972, 11.900342, 7.002835], [10.583305, 0.967688, 8.277117], [10.582574, 0.964506, 11.068627], [19.4927, 11.904377, 12.352619], [8.913449, 10.933737, 7.0034], [-4e-05, 3.3e-05, 8.274543], [0.001262, -0.003542, 11.069607], [8.911882, 10.930916, 12.3565], [18.416146, 10.620767, 22.967069], [17.207396, 8.532596, 21.236144], [16.003089, 10.623407, 19.440185], [18.418112, 10.626392, 17.644989], [17.216933, 8.520686, 15.923299], [14.794413, 8.53187, 22.96748], [13.585251, 6.439367, 21.235692], [12.37945, 8.534606, 19.436294], [14.792037, 8.532822, 17.657444], [13.578355, 6.450023, 15.928657], [14.79187, 4.350971, 22.967202], [13.584987, 2.26138, 21.235748], [12.376171, 4.352854, 19.4412], [14.795588, 4.346751, 17.651677], [13.572472, 2.26091, 15.902327], [11.172838, 10.623447, 22.966848], [9.965472, 8.527605, 21.235778], [8.759092, 10.62325, 19.431561], [11.167208, 10.621999, 17.643199], [9.967818, 8.543036, 15.902365], [11.173447, 6.444235, 22.968015], [9.963329, 4.347862, 21.22949], [8.756231, 6.441671, 19.444852], [11.169372, 6.442115, 17.647179], [9.958688, 4.356777, 15.899498], [11.173539, 2.260536, 22.968187], [9.961722, 0.173361, 21.231508], [8.758539, 2.262392, 19.449657], [11.176012, 2.258929, 17.639967], [9.971995, 0.169362, 15.900222], [7.552269, 8.5331, 22.967052], [6.346703, 6.436917, 21.231536], [5.13767, 8.529742, 19.435577], [7.550203, 8.535985, 17.640249], [6.346741, 6.431545, 15.900206], [7.551344, 4.351446, 22.968926], [6.347649, 2.262122, 21.228651], [5.137779, 4.347708, 19.446414], [7.551203, 4.352476, 17.636183], [6.346843, 2.259963, 15.895409], [7.553417, 0.16877, 22.968704], [13.587424, 10.624733, 21.234228], [5.139878, 0.170997, 19.442908], [7.550738, 0.169789, 17.640838], [13.599278, 10.633886, 15.913874], [3.930159, 6.440576, 22.967861], [2.728766, 4.350806, 21.234186], [15.999382, 6.440533, 19.438767], [3.931936, 6.443784, 17.649116], [2.714158, 4.3405, 15.914174], [3.928761, 2.259691, 22.967984], [2.727427, 0.170854, 21.236204], [1.514991, 2.260586, 19.434594], [3.929615, 2.256209, 17.641334], [2.722478, 0.174172, 15.895292], [0.309902, 0.169559, 22.966633], [6.343702, 10.621985, 21.237275], [12.378342, 0.170941, 19.437189], [0.311207, 0.168063, 17.639083], [6.348684, 10.616899, 15.895254]]}}, "notes_on_the_results": {"warnings": ["One barrier is too near zero for this method to settle the type of alignment."]}, "run_times": ["r²SCAN+rVV10 relaxation of a free sheet in VASP, on 8×8 k-points, 2 runs (4 to 5 atoms): 367 to 935 s each on 16 vCPUs (AMD EPYC).", "r²SCAN and HSE06 bands of a free sheet in VASP, on 12×12 k-points, 2 runs (4 to 5 atoms): 254 to 353 s each on 16 vCPUs (AMD EPYC).", "r²SCAN bands of a free sheet with spin–orbit coupling in VASP, on 24×24 k-points, 2 runs (4 to 5 atoms): 372 to 667 s each on 16 vCPUs (AMD EPYC).", "r²SCAN+rVV10 search for the stack's spacing in VASP, on 2×2 k-points (112 atoms): 5,378 s on 60 vCPUs (Intel Xeon).", "r²SCAN+rVV10 relaxation of the stack in VASP, on 2×2 k-points (112 atoms): 2,887 s on 60 vCPUs (Intel Xeon).", "r²SCAN+rVV10 energy and dipole of the stack in VASP, on 2×2 k-points (112 atoms): 1,859 s on 60 vCPUs (AMD EPYC).", "r²SCAN+rVV10 energy and dipole of the stack's lower sheet in VASP, on 2×2 k-points (52 atoms): 767 s on 60 vCPUs (Intel Xeon).", "r²SCAN+rVV10 energy and dipole of the stack's upper sheet in VASP, on 2×2 k-points (60 atoms): 739 s on 60 vCPUs (Intel Xeon)."]}